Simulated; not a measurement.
{"formula": "Ti4NbMn5", "space_group": "P4/mmm", "property": "magnetic ordering temperature, exchange couplings and magnons", "method": {"name": "r²SCAN linear response, with a classical Monte Carlo", "program": "The DFT code and UppASD 6.0.2"}, "notes": ["The spins are turned slightly, with all the electrons free to relax, and the energy is mapped on E = −Σ J e·e over pairs of unit vectors, so a positive J favours parallel spins.", "The response is on a k-mesh of 648 points, with 112 empty bands and a smearing of 0.1 eV.", "The Curie–Weiss temperature is much rougher than an ordering temperature, and can have the wrong sign where couplings compete.", "A coupling's neighbours are the number of such pairs that an atom of its first site has, on average.", "An element's sites are numbered as they come in the structure.", "The remaining notes are on the crystal's structure and ground state.", "r²SCAN can give a metal moments that are too large, or that the real one lacks, and can choose the wrong order."], "caution": "Some of these results are doubtful; see the notes after them.", "values": {"mean_field_temperature_K": 989, "curie_weiss_temperature_K": 956, "model_keeps_the_order": true, "magnon_bandwidth_meV": 407, "mean_spins_within_spheres_μB": {"Mn1": 1.52, "Mn2": 0.47, "Mn3": 2.77}, "chief_couplings": [{"pair": "Mn1–Mn1", "distance_Å": 3.03, "neighbours": 4, "J_meV": 20.4}, {"pair": "Mn2–Mn2", "distance_Å": 3.03, "neighbours": 4, "J_meV": 1.6}, {"pair": "Mn2–Mn2", "distance_Å": 3.05, "neighbours": 1, "J_meV": 1.6}, {"pair": "Mn3–Mn3", "distance_Å": 3.03, "neighbours": 4, "J_meV": 36.3}, {"pair": "Mn3–Mn3", "distance_Å": 6.06, "neighbours": 4, "J_meV": 10.6}, {"pair": "Mn2–Mn3", "distance_Å": 3.04, "neighbours": 1, "J_meV": 9.5}, {"pair": "Mn2–Mn3", "distance_Å": 4.29, "neighbours": 4, "J_meV": 3.2}, {"pair": "Mn1–Mn3", "distance_Å": 3.04, "neighbours": 2, "J_meV": 24.1}, {"pair": "Mn1–Mn3", "distance_Å": 4.29, "neighbours": 8, "J_meV": 5.6}, {"pair": "Mn1–Mn3", "distance_Å": 5.25, "neighbours": 8, "J_meV": 4.5}]}, "structure": {"cell": {"a": 3.028, "c": 15.204}, "sites": [["Ti", "2g", 0, 0, 0.1946], ["Ti", "2g", 0, 0, 0.4043], ["Nb", "1a", 0, 0, 0], ["Mn", "1d", 0.5, 0.5, 0.5], ["Mn", "2h", 0.5, 0.5, 0.1004], ["Mn", "2h", 0.5, 0.5, 0.3]], "relaxed_in": "r²SCAN", "starting_structure": "a calculated one from the Alexandria database"}, "ground_state": {"method": "r²SCAN", "program": "dft", "energy_above_hull_meV_per_atom": 10, "magnetic_order": "ferrimagnetic", "kind_of_order_is_decided_in_this_method": false}, "notes_on_the_results": {"notes": ["In this calculation it is a metal. The moments on Ti1 (0.58 μB), Ti2 (0.78 μB) and Nb (0.23 μB) count as induced, and not as spins.", "All of one atom's couplings add up to: Mn1 +240, Mn2 +46.2, Mn3 +291 meV. The model fades them out between 7 and 14 Å, and each sum is of the faded ones, though the chief couplings are given whole.", "In the model this order is stable against every small turn, so no spiral, canting or other order lies lower.", "Near its ordering temperature its more weakly coupled spins have lost most of their order, which loosens the ties among the rest. So that temperature is from a second Monte Carlo, on a larger sample that is shaped for the stiffness left there. It is only an estimate, and may be the temperature at which the order spreads across one of that sample's layers.", "The magnons are from linear spin-wave theory without anisotropy, and the stiffness D of ħω = Dq² is 989 meV Å², the geometric mean of three principal values that run from 570 to 1300. That is an exchange stiffness A of 11 pJ/m. The stiffness is for the crystal's own net moment, which is 0.48 times the sum of the model's spins. With the two so far apart, neither stiffness is given as a value. The higher magnons would be broadened by the electrons' spin flips.", "The remaining notes are on the crystal's structure and ground state.", "The magnetic order is undecided, since the lowest states are too close to rank with confidence."]}, "run_times": {"this_property": ["r²SCAN single point (10 atoms, 98 k-points, spin-polarised, light settings): 11 s on 4 vCPUs (AMD EPYC).", "r²SCAN single point with exchange couplings (10 atoms, 648 k-points, spin-polarised): 21 min on 16 vCPUs (AMD EPYC).", "UppASD, classical Heisenberg Monte Carlo temperature scan with the model's ground state and spin waves (5 spins and 1,090 couplings per cell, supercells of some thousands of spins): 2.1 min on 16 vCPUs (AMD EPYC).", "UppASD, classical Heisenberg Monte Carlo temperature scan on a larger sample (a supercell of some tens of thousands of spins): 3.7 min on 16 vCPUs (AMD EPYC).", "Together these used 7.2 vCPU-hours."]}}